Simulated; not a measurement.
{"fragment": "H", "formula": "H", "covered_by": "CO*, 6 in the cell, or 6.0 a nm²", "face": "Rh(111)", "about": "Part of a network of reactions for the thermal atomic layer deposition of Rh on itself. The slab was cut from the crystal at rev-vdW-DF2's lattice (a = 3.811 Å), and is 6.6 Å thick, with its lowest 50% of atoms held. In rev-vdW-DF2's tests of this slab with Cl, CO and an adatom, a finer k-mesh than the energies' moved an energy of adsorption by up to 0.01 eV (0.6%), a wider cell (where the site was the same) by 0.04 eV (2.1%), and more held layers by 0.06 eV (3.0%), where the percentages are of those energies' mean size. The clean slab has no moment in rev-vdW-DF2, but r²SCAN+rVV10 has a magnetic state that is 3 meV an atom lower, which isn't used.", "method": "Plane-wave PAW DFT in our DFT code. rev-vdW-DF2 made the structures and vibrations, from starts that learned potentials proposed, and r²SCAN+rVV10, optB88-vdW and RPBE are single points on those structures. optB88-vdW is close kin to rev-vdW-DF2, so their agreement shows little. RPBE has no dispersion, so it binds large fragments too weakly, to the slab and to each other. A star marks what is adsorbed. Energies are electronic, with no zero-point energy unless they say so. PET-MAD ran with D3 dispersion. The slab is Rh64, with its lowest 32 atoms held, in a cell of 1.01 nm² by 22.5 Å, with a dipole correction. Its k-mesh is 2×2 shifted for structures and 3×3 shifted for energies, which are extrapolated from a Gaussian smearing of 0.2 eV. Each energy had a search for lower electronic states. rev-vdW-DF2's also tested for a magnet, and the other methods have spin only where it found one. In a bond or a structure the slab's atoms are marked (s) and the layer's (l), and z is from the slab's highest atom under the layer alone. Atoms count as bonded within 1.22 times the sum of their covalent radii plus 0.1 Å, and hollows of different stacking aren't told apart. Wavenumbers are with the slab held still, so by the reduced mass the stretch of a bond to one of its atoms is too low, by up to about half where that atom is much the lighter. The layer is held still too, so the stretch of a heavy atom's bond to one of its light atoms can be several times too low. The layer's copies are spectators, and whatever the equation names is added to them. Every structure has that same count, which stay whole on the slab but are arranged anew, and its energy is taken against the layer alone, as its own search arranged it, which needn't be the lowest way. What is added can squeeze the spectators into the rest of a small cell, which can cost more than on a wide face at this coverage. Only a metal atom that is added, bare or in a complex, may bond to spectators, and not if one of its ligands is their like. Any other bond to one counts as another species, and so as another step. Whether such a layer would form, or last at a process's temperature, isn't tested here.", "the_layer_alone_in_rev-vdW-DF2": {"copies_by_their_bonds": {"C to 3 Rh": 6}}, "known_errors": ["Against 9 binding energies of H, O and small molecules on Ru, Rh and Ir, derived from measurements, the mean absolute error was 0.33 eV (29% of the mean size) in rev-vdW-DF2, 0.49 (43%) in r²SCAN+rVV10, 0.33 (29%) in optB88-vdW and 0.29 (25%) in RPBE. In rev-vdW-DF2, all of them were too strong. RPBE's error is mostly that of NH₃ and two alkanes, which it binds too weakly or not at all. In rev-vdW-DF2, 7 differences between them of over 0.2 eV (0.61 on average) were 25% off, and 100% had the right sign. So rev-vdW-DF2 missed our pass mark (0.2 eV and 25%, with differences under 50% off and 85% right in sign). Trends between faces are barely tested. No measured case had a halogen, a precursor or a large ligand, or was on Mo or a compound.", "That check is of clean faces. Among spectators only two values were checked, water's binding among O on Ru and CO's barrier to burning among O on Rh (with 0.44 of a layer, against the measured 0.5), and the mean absolute error was 0.18 eV (20% of the mean size) in rev-vdW-DF2, 0.33 (37%) in r²SCAN+rVV10, 0.18 (21%) in optB88-vdW and 0.27 (30%) in RPBE. These are too few for a pass.", "A lower arrangement may exist. A fragment that is no step's reactant has seldom had such a start.", "Of 161 random states and tops on covered faces, a search twice as long from another seed found one lower by over 0.1 eV for 29 (18%), by 1.12 eV at most, and only a higher one for 25. It found one for 1 of the 2 that had none.", "In 14 random cases with no spin in the narrower cells, VASP's r²SCAN+rVV10 gave the saddles' heights over their two ends within 0.008 eV of this program's on average (1.0% of their mean size), and 0.04 eV at worst."], "search": "The learned potential PET-MAD relaxed 56 starts, and then 32 changes to the lowest. Another learned potential relaxed the lowest again. DFT relaxed 5 of the proposed structures.", "reaction": "0.5 H2(g) → H*", "its_energy_eV": {"covered": {"rev-vdW-DF2": -0.5, "r²SCAN+rVV10": -0.62, "optB88-vdW": -0.44, "RPBE": -0.35, "range": "0.27 eV, 57% of their mean size (0.18 eV without RPBE)", "signs": "agree"}, "clean": {"rev-vdW-DF2": -0.52, "r²SCAN+rVV10": -0.64, "optB88-vdW": -0.46, "RPBE": -0.37}}, "rise_from_the_clean_face_eV": {"rev-vdW-DF2": 0.01, "r²SCAN+rVV10": 0.02, "optB88-vdW": 0.02, "RPBE": 0.02, "range": "0.01 eV, of values near zero (0.01 eV without RPBE)", "signs": "too near zero to tell"}, "in_rev-vdW-DF2": {"bonded": "H to 3 Rh", "bonded_on_the_clean_face": "H to 3 Rh", "bonds_to_the_slab_Å": {"H1–Rh(s)": [1.85, 1.85, 1.86]}, "bader_charge_e": -0.14, "work_function_eV": {"the_layer_alone": 6.9, "with_it": 6.9}, "wavenumbers_cm-1": "702 734 1138", "to_the_nearest_spectators_Å": ["H1–C(l) 3.13", "H1–C(l) 3.15", "H1–C(l) 4.10"], "structure_Å": "H1 0.00 0.00 0.91; Rh(s) 0.01 -1.53 -0.14; Rh(s) -1.35 0.80 -0.07; Rh(s) 1.36 0.80 -0.07; C(l) -2.66 1.59 1.35; C(l) 2.68 1.59 1.36; C(l) -2.66 -3.09 1.33"}, "run_times": ["a search for a fragment's layers with the learned potential PET-MAD (104 atoms): 1,546 s on 16 vCPUs (AMD EPYC).", "anneals by molecular dynamics, and relaxations with a learned potential, and not DFT (76 atoms): 81 s on one shared H100.", "relaxations with a learned potential, and not DFT, 2 runs (76 to 77 atoms): 2 to 3 s each on one shared H100.", "rev-vdW-DF2 relaxation of a slab in our DFT code, 9 runs (76 to 77 atoms): 43 to 188 s each on 16 vCPUs (AMD EPYC).", "rev-vdW-DF2 single point on a slab in our DFT code, with a search for lower electronic states, 4 runs (76 to 77 atoms): 33 to 353 s each on 16 vCPUs (AMD EPYC).", "a search for a fragment's poses with the learned potential PET-MAD (65 atoms): 43 s on 16 vCPUs (AMD EPYC).", "a search for a fragment's poses among spectators with the learned potential PET-MAD (77 atoms): 194 s on 16 vCPUs (AMD EPYC).", "r²SCAN+rVV10 single point on a slab in our DFT code, with a search for lower electronic states, 2 runs (76 to 77 atoms): 191 to 205 s each on 16 vCPUs (AMD EPYC).", "optB88-vdW single point on a slab in our DFT code, with a search for lower electronic states, 2 runs (76 to 77 atoms): 49 to 56 s each on 16 vCPUs (AMD EPYC).", "RPBE single point on a slab in our DFT code, with a search for lower electronic states, 2 runs (76 to 77 atoms): 45 to 46 s each on 16 vCPUs (AMD EPYC).", "rev-vdW-DF2 force constants of an adsorbate by finite differences in our DFT code (77 atoms): 109 s on 16 vCPUs (AMD EPYC)."]}